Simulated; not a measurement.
{"formula": "C12H8Cl2N4Ni", "space_group": "Fdd2", "property": "band gap and magnetic moments under pressure", "method": {"name": "r²SCAN+rVV10, from cells of slightly less and more volume with the shape and atoms relaxed, at 0 K", "program": "dft", "known_error": "In our tests of r²SCAN on nine mostly stiff crystals without moments, the gap's dE/d ln V was on average 1.0 eV from the measured one and its dE/dP 7 meV per GPa, though a soft crystal's error per GPa can be many times that, and those tests say nothing of a magnet's slopes."}, "notes": ["Its molecules, chains or layers are only weakly bound to one another, so the modulus, and any slope per GPa, is rough.", "The remaining notes are on the crystal's structure and ground state.", "Without a U, the gap in r²SCAN+rVV10 of a compound with moments on an open d shell can be several times too narrow.", "r²SCAN+rVV10 can choose the wrong magnetic order, or give one to a crystal that really has none."], "caution": "Some of these results are doubtful; see the notes after them.", "structure": {"cell": {"a": 25.865, "b": 26.731, "c": 3.54}, "sites": [["Ni", "8a", 0, 0, 0], ["C", "16b", 0.002, 0.1101, 0.0322], ["C", "16b", 0.0152, 0.3414, 0.6066], ["C", "16b", 0.0223, 0.1972, 0.1362], ["C", "16b", 0.0681, 0.3328, 0.6612], ["C", "16b", 0.0809, 0.4207, 0.5605], ["C", "16b", 0.1009, 0.3735, 0.6336], ["N", "16b", 0.0301, 0.4287, 0.515], ["N", "16b", 0.0543, 0.2272, 0.1647], ["H", "16b", 0.0426, 0.102, 0.9889], ["H", "16b", 0.0824, 0.2957, 0.7232], ["H", "16b", 0.1056, 0.4533, 0.5399], ["H", "16b", 0.1079, 0.1186, 0.4235], ["Cl", "16b", 0.0594, 0.0234, 0.5084]], "relaxed_in": "r²SCAN+rVV10", "starting_structure": "a measured one from the Crystallography Open Database"}, "values": {"gap_slope_with_pressure_meV_per_GPa": -123, "gap_slope_with_log_volume_eV": 2.04, "least_direct_gap_slope_with_log_volume_eV": 1.39, "log_moment_slope_with_log_volume": 0.0, "hydrostatic_bulk_modulus_GPa": 16.6}, "ground_state": {"method": "r²SCAN+rVV10", "program": "dft", "energy_above_hull_meV_per_atom": 274, "band_gap_eV": 2.17, "magnetic_order": "ferromagnetic", "kind_of_order_is_decided_in_this_method": false}, "notes_on_the_results": {"notes": ["With 2% less and more volume (steps of 0.02 in ln V), and the shape and atoms relaxed, in the same magnetic order, the pressure changes by +0.36 and −0.30 GPa, which is a bulk modulus of 16.6 GPa. Each 1% of volume changes a by 0.49%, b by 0.14% and c by 0.37%.", "The r²SCAN+rVV10 gap changes by −41 meV when squeezed and by +40 meV when stretched, so dE/d ln V is 2.04 eV and dE/dP is −123.0 meV per GPa.", "The least direct gap changes by −28 meV when squeezed and by +27 meV when stretched, so its dE/d ln V is 1.39 eV and its dE/dP is −83.8 meV per GPa.", "The integral of the spin density's size, which is 0.08 μB per atom, changes by 0.00% when squeezed and by −0.01% when stretched, so d ln m/d ln V is 0.00. The net moment doesn't change.", "Its elastic constants didn't settle whether the structure is mechanically stable, and these results are for it with its symmetry kept.", "The remaining notes are on the crystal's structure and ground state.", "The crystal's relaxation began in space group Cc with 54 atoms in the primitive cell, and ended within 0.03 Å of the higher symmetry of space group Fdd2.", "The magnetic order is undecided, since the lowest states are too close to rank with confidence."]}, "run_times": {"this_property": ["r²SCAN+rVV10 relaxation in a fixed cell, 9 runs (54 atoms, 120 k-points, spin-polarised): from 68 s (1 step) to 8.3 min (7 steps) on 16 vCPUs, summing to 34 min.", "r²SCAN+rVV10 single point with band energies, 3 runs (54 atoms, 120 k-points, spin-polarised): from 58 s (bands at 33 k-points) to 2.0 min (bands at 28 k-points) on 16 vCPUs, summing to 4.9 min.", "Together these used 10 vCPU-hours."]}}